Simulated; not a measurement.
{"formula": "C20H22AuF6N2O6Sb", "space_group": "P-1", "property": "band gap", "method": {"name": "HSE06, without phonons or spin–orbit coupling, but for the values that name the coupling", "program": "dft", "known_error": ""}, "notes": ["The change that spin–orbit coupling makes to the gap is from HSE06 made self-consistent with it.", "Coordinates of k are in the reciprocal axes of the conventional cell."], "structure": {"cell": {"a": 7.283, "b": 8.649, "c": 10.545, "alpha": 97.42, "beta": 108.35, "gamma": 103.72}, "sites": [["N", "2i", 0.1789, 0.898, 0.9429], ["H", "2i", 0.0367, 0.3308, 0.9428], ["H", "2i", 0.0705, 0.3585, 0.3146], ["H", "2i", 0.0835, 0.2801, 0.7882], ["H", "2i", 0.1375, 0.5585, 0.4185], ["H", "2i", 0.2083, 0.9405, 0.2465], ["H", "2i", 0.2787, 0.3117, 0.9512], ["H", "2i", 0.2709, 0.4174, 0.4771], ["H", "2i", 0.3007, 0.2156, 0.336], ["H", "2i", 0.3819, 0.8241, 0.2967], ["H", "2i", 0.4131, 0.0108, 0.4066], ["H", "2i", 0.4183, 0.3596, 0.7833], ["Au", "1a", 0, 0, 0], ["Sb", "1b", 0, 0, 0.5], ["C", "2i", 0.1492, 0.3493, 0.8942], ["C", "2i", 0.1944, 0.46, 0.3878], ["C", "2i", 0.2676, 0.8314, 0.8931], ["C", "2i", 0.3385, 0.5771, 0.8391], ["C", "2i", 0.3697, 0.7445, 0.8351], ["C", "2i", 0.3652, 0.9458, 0.3006], ["C", "2i", 0.3988, 0.2708, 0.2856], ["C", "2i", 0.4278, 0.4343, 0.2762], ["C", "2i", 0.4393, 0.4876, 0.7837], ["C", "2i", 0.4972, 0.8183, 0.769], ["O", "2i", 0.2072, 0.5205, 0.8993], ["O", "2i", 0.3336, 0.5295, 0.3252], ["O", "2i", 0.493, 0.0266, 0.2351], ["F", "2i", 0.0466, 0.9838, 0.6841], ["F", "2i", 0.1117, 0.8266, 0.4729], ["F", "2i", 0.259, 0.1535, 0.5531]], "relaxed_in": "r²SCAN+rVV10", "starting_structure": "a measured one from the Crystallography Open Database"}, "values": {"band_gap_eV": 3.87, "gap_type": "direct", "valence_top_at": "zone-boundary point k = (0.5, 0, 0)", "conduction_bottom_at": "zone-boundary point k = (0.5, 0, 0)", "least_direct_gap_eV": 3.87, "band_gap_with_spin_orbit_eV": 3.83, "least_direct_gap_with_spin_orbit_eV": 3.83}, "ground_state": {"method": "r²SCAN+rVV10", "program": "dft", "energy_above_hull_meV_per_atom": 284, "band_gap_eV": 3.11, "band_gap_with_spin_orbit_eV": 3.07, "magnetic_order": "none"}, "notes_on_the_results": {"notes": ["The remaining notes are on the crystal's structure and ground state.", "Its volume ends 5% smaller than in the measured structure from which it began. The calculation leaves out thermal and zero-point expansion."]}, "run_times": {"this_property": ["HSE06 single point with band energies, 2 runs (58 atoms): 25 s (8 k-points, bands at 1 k-point) and 44 s (12 k-points, bands at 7 k-points) on 16 vCPUs (Intel Xeon).", "HSE06+SOC single point with band energies (58 atoms, 8 k-points, bands at 1 k-point): 68 s on 32 vCPUs (AMD EPYC).", "Together these used 55 vCPU-minutes."]}}